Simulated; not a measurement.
{"formula": "Nb5PdPt4", "space_group": "P4/mmm", "property": "relaxed structure and formation energy", "method": {"name": "r²SCAN", "program": "dft", "known_error": "On alloys and other crystals with few anions or none in our tests, it missed measured formation enthalpies by 0.05 eV per atom and volumes by 1.5% on average. Its competing phases and elements may have used any of our builds. Put on one zero, their energies agreed within 0.13 meV per atom in nine of ten, but about one magnetic run in fifty ended in another state."}, "notes": ["A learned potential took the relaxation's first steps, and DFT finished it. No distortion of lower symmetry was looked for, except any that an order of spins or orbitals brings, so the crystal may be unstable against one.", "The values with spin–orbit coupling rest on a further run, with no atom moved. All the others leave it out.", "The hull is built from a list of measured and predicted phases of these elements, in the same method. Most of those were relaxed by a learned potential and then loosely by DFT, which in a few left the potential's cell as it was.", "In our tests the cohesive energies of 22 transition metals missed by 0.4 eV per atom on average, and a compound carries its elements' errors in proportion.", "The states at the Fermi level are averaged over about 0.1 eV.", "A label such as Nb1 counts that element's sites, in the structure's order.", "The formation energy is relative to bcc Nb, fcc Pd (ferromagnetic in r²SCAN, unlike the real metal; the moments lower that metal by about 10 meV per Pd atom) and fcc Pt.", "Our list of phases has no other structure of this formula, so none was compared."], "values": {"formation_energy_eV_per_atom": -0.627, "energy_above_hull_meV_per_atom": 16, "cohesive_energy_eV_per_atom": 6.53, "band_gap_eV": 0.0, "states_at_fermi_level_per_eV_per_atom": 0.6, "unenhanced_sommerfeld_coefficient_mJ_per_K2_per_mol_of_atoms": 1.41, "density_g_per_cm3": 13.9, "volume_Å3_per_atom": 16.15, "magnetic_order": "none", "formation_energy_with_spin_orbit_eV_per_atom": -0.623, "band_gap_with_spin_orbit_eV": 0.0, "states_at_fermi_level_with_spin_orbit_per_eV_per_atom": 0.58, "dimensions_of_bonding": 3, "is_polar": false, "nearest_neighbours_Å": {"Nb–Nb": 2.8, "Pd–Pd": 2.8, "Pt–Pt": 2.8}, "neighbours": {"Nb1": "4 Nb at 2.80 Å and 8 Pt at 2.86 Å [cuboctahedron]", "Nb2": "4 Nb at 2.80 Å and 8 Pt (4 at 2.85 and 4 at 2.86 Å) [cuboctahedron]", "Nb3": "4 Nb at 2.80 Å, 4 Pt at 2.85 Å and 4 Pd at 2.86 Å [cuboctahedron]", "Pd": "4 Pd at 2.80 Å and 8 Nb at 2.86 Å [cuboctahedron]", "Pt1": "4 Pt at 2.80 Å and 8 Nb at 2.86 Å [cuboctahedron]", "Pt2": "4 Pt at 2.80 Å and 8 Nb at 2.85 Å [cuboctahedron]"}, "lowest_mixture_of_other_formulas": [{"formula": "NbPt", "space_group": "P4/mmm", "share_of_atoms": 0.75, "formation_energy_eV_per_atom": -0.71, "structure_is_by_analogy": true}, {"formula": "NbPd2", "space_group": "Immm", "share_of_atoms": 0.15, "formation_energy_eV_per_atom": -0.436, "structure_is_from": "the Materials Project"}, {"formula": "Nb3Pt", "space_group": "Pm-3n", "share_of_atoms": 0.1, "formation_energy_eV_per_atom": -0.457, "structure_is_from": "the Materials Project"}], "energy_above_that_mixture_meV_per_atom": 16}, "structure": {"cell": {"a": 2.803, "c": 20.55}, "sites": [["Nb", "1a", 0, 0, 0], ["Nb", "2g", 0, 0, 0.2001], ["Nb", "2g", 0, 0, 0.3999], ["Pd", "1d", 0.5, 0.5, 0.5], ["Pt", "2h", 0.5, 0.5, 0.1], ["Pt", "2h", 0.5, 0.5, 0.2999]], "relaxed_in": "r²SCAN", "before_relaxation": {"source": "a calculated one from the Alexandria database", "space_group": "P4/mmm", "cell": {"a": 2.832, "c": 20.576}, "sites": [["Nb", "1a", 0, 0, 0], ["Nb", "2g", 0, 0, 0.2], ["Nb", "2g", 0, 0, 0.3999], ["Pd", "1d", 0.5, 0.5, 0.5], ["Pt", "2h", 0.5, 0.5, 0.1], ["Pt", "2h", 0.5, 0.5, 0.2999]]}}, "notes_on_the_results": {"notes": ["No lower state came from starting with parallel spins."]}, "run_times": {"relaxation_and_ground_state": ["The learned potential PET-MAD, first guess at the structure, which DFT may not use (10 atoms): 11 s on 4 vCPUs (AMD EPYC).", "r²SCAN single point, 5 runs (10 atoms): from 10 s (196 k-points, light settings) to 20 s (676 k-points) on 4 vCPUs (AMD EPYC), summing to 73 s.", "r²SCAN relaxation (10 atoms, 242 k-points, 5 steps): 21 s on 4 vCPUs (AMD EPYC).", "r²SCAN relaxation (10 atoms, 676 k-points, 4 steps): 16 s on 16 vCPUs (AMD EPYC).", "r²SCAN single point with band energies (10 atoms, 288 k-points, bands at 155 k-points): 11 s on 16 vCPUs (AMD EPYC).", "r²SCAN single point with density of states (10 atoms, 100 k-points, 800-point k-mesh for the density of states): 18 s on 4 vCPUs (AMD EPYC).", "r²SCAN+SOC single point with density of states (10 atoms, 100 k-points, 800-point k-mesh for the density of states): 25 s on 16 vCPUs (AMD EPYC).", "Together these used 22 vCPU-minutes."]}}